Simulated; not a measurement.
{"formula": "Bi6Ti3TeO18", "space_group": "P1", "property": "spin–orbit splittings at the band edges", "method": {"name": "r²SCAN with spin–orbit coupling", "program": "dft", "known_error": "In our tests on 11 semiconductors with no atom heavier than tellurium, r²SCAN's split-off energies were typically 5% under the measured ones (in Carrier and Wei, arXiv:cond-mat/0403409), while its gaps are usually too narrow, and its spin splittings have had only one test against measurement (Sakano et al., arXiv:1205.3005)."}, "notes": ["The bands, and so the gap, were made self-consistent with spin–orbit coupling, with no atom moved.", "Coordinates of k are in the reciprocal axes of the conventional cell."], "structure": {"cell": {"a": 5.355, "b": 5.39, "c": 13.001, "alpha": 90.06, "beta": 101.88, "gamma": 90.17}, "sites": [["Bi", "1a", 0, 0, 0], ["Bi", "1a", 0.069, 0.4882, 0.2043], ["Bi", "1a", 0.2771, 0.4822, 0.6084], ["Bi", "1a", 0.4698, 0.5054, 0.0008], ["Bi", "1a", 0.6044, -0.0001, 0.2019], ["Bi", "1a", 0.7654, 0.0079, 0.6141], ["Ti", "1a", 0.1909, 0.0474, 0.4177], ["Ti", "1a", 0.3586, 0.0377, 0.7761], ["Ti", "1a", 0.8703, 0.5439, 0.7802], ["Te", "1a", 0.6909, 0.5577, 0.4242], ["O", "1a", 0.0495, 0.0741, 0.2794], ["O", "1a", 0.0679, 0.281, 0.7287], ["O", "1a", 0.1135, 0.7778, 0.7322], ["O", "1a", 0.2752, 0.2644, 0.098], ["O", "1a", 0.287, 0.7645, 0.0971], ["O", "1a", 0.3372, 0.0809, 0.5824], ["O", "1a", 0.3895, 0.3635, 0.4119], ["O", "1a", 0.3886, 0.0427, 0.9122], ["O", "1a", 0.4837, 0.8557, 0.4077], ["O", "1a", 0.5686, 0.3401, 0.7514], ["O", "1a", 0.6441, 0.84, 0.7543], ["O", "1a", 0.6802, 0.5479, 0.2782], ["O", "1a", 0.6973, 0.5858, 0.5755], ["O", "1a", 0.7744, 0.2676, 0.0978], ["O", "1a", 0.7858, 0.7655, 0.0991], ["O", "1a", 0.9228, 0.287, 0.4628], ["O", "1a", 0.9734, 0.5407, 0.9157], ["O", "1a", 0.9861, 0.7785, 0.452]], "relaxed_in": "r²SCAN", "starting_structure": "a guess, made by putting other elements into another crystal's structure, and relaxing or resizing it with learned potentials"}, "values": {"r²SCAN_gap_without_the_coupling_eV": 2.87, "r²SCAN_gap_with_the_coupling_eV": 2.83, "valence_top_at": "near k = (0.31, 0.35, −0.52)", "conduction_bottom_at": "near k = (0.51, 0.49, −0.08)", "valence_spin_splitting_meV": 8, "conduction_spin_splitting_meV": 5, "conduction_spin_splitting_coefficient_α_eV_Å": 0.19}, "ground_state": {"method": "r²SCAN", "program": "dft", "energy_above_hull_meV_per_atom": 0, "magnetic_order": "none"}, "notes_on_the_results": {"notes": ["Without the coupling, neither edge is a threefold level that lies clear of the other bands, so no split-off energy is given.", "Spins at the valence edge: the band's two branches lie 7.6 meV apart. The edge is a valley away from the k-points at which time reversal makes them meet, so it has no linear coefficient. Of such points the band comes nearest to the edge at the zone-boundary point k = (−0.5, 0.5, 0.5), 34 meV lower, near which its branches part by 2αk, with α of 0.23 eV Å roughly along [1 3 0], 0.10 roughly along [3 −1 0], and next to nothing at right angles to both.", "Spins at the conduction edge: the band's two branches lie 5.1 meV apart. The edge lies 0.041 Å⁻¹ from the zone-boundary point k = (0.5, −0.5, 0), where time reversal makes them meet, and 1.7 meV lower than the band there. Near that point they part by 2αk, with a linear coefficient α of 0.19 eV Å roughly along [1 −1 0], 0.05 roughly along [3 3 −1], and next to nothing at right angles to both. The edge's offset is partly in a direction with less splitting, and parts the levels only as 0.014 Å⁻¹ would at the largest α. The spins keep mostly to one axis, roughly along [1 0 2]. Their component along it makes up 93% of their squared length, with each direction of k weighted by its splitting squared. Rashba's pattern makes up 58% of the spins' squared length, with the same weights.", "The remaining notes are on the crystal's structure and ground state.", "Without spin–orbit coupling, a wide gap in r²SCAN of an oxide of Bi is typically within about 10% of the measured edge of absorption."]}, "run_times": {"this_property": ["r²SCAN+SOC single point with band energies (28 atoms, 30 k-points, with a search for the band edges over many further k-points): 2.5 min on 16 vCPUs (AMD EPYC)."]}}